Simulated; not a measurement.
{"formula": "Ni5GeAs2", "space_group": "Immm", "property": "optical response and colour of a metal", "method": {"name": "r²SCAN", "program": "dft", "known_error": "In our tests on 21 metals, its reflectance near 633 nm missed the measured one by 4 percentage points in the median, but by 19 to 28 in copper, TiN and AuAl₂, and in an earlier test by 38 in VN."}, "notes": ["The spectrum is that of independent particles, without local fields or spin–orbit coupling. The free electrons' damping isn't calculated, but taken as 0.1 eV. The transitions between bands are smeared by 0.1 eV, and their lifetimes, which would smooth peaks and dips, are left out.", "A reflectance is a flat surface's at normal incidence, and the colour is that of its mirror reflection in daylight. They and ε are means over polarisations. The film is free-standing and has that mean ε, and the sunlight is AM1.5G. The sphere is far smaller than the wavelength, and a value for a range is a mean over photon energy.", "The lowest plasmon is taken as the first energy at which ε₁ rises through zero with an ε₂ under 2, or under 5 if that zero is sharp. The strongest peak of energy loss can lie far higher. Over 8 eV ε₁ often grazes zero, so the plasmon can be many eV wide, and another zero could have counted. Its energy hasn't been tested against measurement."], "structure": {"cell": {"a": 3.6, "b": 4.998, "c": 11.218}, "sites": [["Ni", "2a", 0, 0, 0], ["Ni", "8l", 0, 0.2502, 0.3841], ["Ge", "2d", 0.5, 0, 0.5], ["As", "4i", 0, 0, 0.2093]], "relaxed_in": "r²SCAN", "starting_structure": "a calculated one from the Alexandria database"}, "values": {"unscreened_plasma_energy_of_free_electrons_eV": 4.0, "least_unscreened_plasma_energy_over_polarisations_eV": 3.4, "polarisation_of_plasmon_and_onset": "along a", "lowest_plasmon_eV": 19.23, "interband_onset_eV": null, "reflectance_percent": {"450 nm": 43, "550 nm": 57, "633 nm": 60, "650 nm": 60}, "permittivity_at_633_nm": {"ε1": -6.6, "ε2": 18}, "interband_ε2": {"0.5 eV": 104, "0.75 eV": 53, "1 eV": 36, "1.25 eV": 31, "1.5 eV": 26, "2 eV": 17, "3 eV": 10, "5 eV": 11}, "plasmonic_quality_−ε1/ε2_at_633_nm": 0.36, "colour_CIELAB": {"L*": 80, "a*": -1, "b*": 13, "C*": 13}, "sunlight_absorbed_by_an_opaque_piece_percent": 38, "daylight_through_a_10_nm_film_percent": 30, "width_of_hyperbolic_range_eV": 0.0, "absorption_of_a_small_sphere_in_water_um2_per_um3": {"400 to 700 nm": 20, "700 to 1350 nm": 4.8}, "mean_interband_ε2_from_800_to_2500_nm": 45}, "ground_state": {"method": "r²SCAN", "program": "dft", "energy_above_hull_meV_per_atom": 58, "magnetic_order": "none"}, "notes_on_the_results": {"notes": ["The free electrons' plasma energy is 4.00 eV (4.7 along a, 3.4 along b and 3.8 along c). The plasmon is given for light polarised along a, where the crystal conducts best. That polarisation's ε₁ first rises through zero at 3.28 eV, but with an ε₂ of 9.7 that is too damped to count as a plasmon. The lowest zero that is sharp, or has little loss, is the plasmon at 19.23 eV.", "For light polarised along a, the ε₂ of the transitions between bands is already over 1 at 0.3 eV, the lowest energy that is looked at, so no onset is given. A clear window, in which it stays under 1 just above the plasmon, is looked for only where the plasmon lies under 5 eV.", "At 633 nm, by axis, ε is −7.0 + 19i along a, −1.9 + 17i along b and −11 + 19i along c. Depending on the polarisation, it reflects 61% along a, 53% along b and 66% along c, a contrast of 13 points.", "The absorption of a small sphere of it in water has no strong, clear peak between 0.5 and 5 eV, but rises to 47 μm² per μm³ by 5 eV. The sphere's plasmon needs ε₁ near −3.5 and a small ε₂.", "From 2.51 eV to 3.27 eV, ε₁ is negative for one polarisation and positive for another, and that is the widest of several such stretches. But to count as hyperbolic it has to be larger in size than ε₂ in both, and no such range is 0.05 eV wide. Within that stretch it comes nearest at 2.68 eV, where ε is −2.2 + 12i along a, 1.9 + 9.8i along b and −1.7 + 8.4i along c."]}, "run_times": {"this_property": ["r²SCAN single point with independent-particle optics (8 atoms, 576 k-points, 126 bands, k·p interpolation between the k-points): 1.9 min on 4 vCPUs (AMD EPYC)."]}}